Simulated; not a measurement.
{"formula": "CoPdPt", "space_group": "Cmcm", "property": "optical response and colour of a metal", "method": {"name": "r²SCAN", "program": "dft", "known_error": "In our tests on 21 metals, its reflectance near 633 nm missed the measured one by 4 percentage points in the median, but by 19 to 28 in copper, TiN and AuAl₂, and in an earlier test by 38 in VN."}, "notes": ["The spectrum is that of independent particles, without local fields or spin–orbit coupling. The free electrons' damping isn't calculated, but taken as 0.1 eV. The transitions between bands are smeared by 0.1 eV, and their lifetimes, which would smooth peaks and dips, are left out.", "A reflectance is a flat surface's at normal incidence, and the colour is that of its mirror reflection in daylight. They and ε are means over polarisations. The film is free-standing and has that mean ε, and the sunlight is AM1.5G. The sphere is far smaller than the wavelength, and a value for a range is a mean over photon energy.", "These are the figures of the magnetic order that is given, and can change much with that order. The plasma energy and colour can be far off if the moments are false.", "The lowest plasmon is taken as the first energy at which ε₁ rises through zero with an ε₂ under 2, or under 5 if that zero is sharp.", "The remaining notes are on the crystal's structure and ground state.", "r²SCAN can give a metal moments that are too large, or that the real one lacks, and can choose the wrong order."], "structure": {"cell": {"a": 2.701, "b": 15.324, "c": 4.022}, "sites": [["Co", "4c", 0, 0.0412, 0.25], ["Pd", "4c", 0, 0.2051, 0.25], ["Pt", "4c", 0, 0.3927, 0.25]], "relaxed_in": "r²SCAN", "starting_structure": "a calculated one from the Alexandria database"}, "values": {"unscreened_plasma_energy_of_free_electrons_eV": 5.44, "least_unscreened_plasma_energy_over_polarisations_eV": 4.67, "polarisation_of_plasmon_and_onset": "along a", "lowest_plasmon_eV": null, "interband_onset_eV": null, "reflectance_percent": {"450 nm": 65, "550 nm": 67, "633 nm": 70, "650 nm": 70}, "permittivity_at_633_nm": {"ε1": -15, "ε2": 28}, "interband_ε2": {"0.5 eV": 66, "0.75 eV": 64, "1 eV": 65, "1.25 eV": 51, "1.5 eV": 43, "2 eV": 27, "3 eV": 14, "5 eV": 5.1}, "plasmonic_quality_−ε1/ε2_at_633_nm": 0.52, "colour_CIELAB": {"L*": 86, "a*": 0, "b*": 2, "C*": 2}, "sunlight_absorbed_by_an_opaque_piece_percent": 30, "daylight_through_a_10_nm_film_percent": 16, "width_of_hyperbolic_range_eV": 0.0, "absorption_of_a_small_sphere_in_water_um2_per_um3": {"400 to 700 nm": 12, "700 to 1350 nm": 2.9}, "mean_interband_ε2_from_800_to_2500_nm": 58}, "ground_state": {"method": "r²SCAN", "program": "dft", "energy_above_hull_meV_per_atom": 0, "magnetic_order": "ferromagnetic"}, "notes_on_the_results": {"notes": ["The free electrons' plasma energy is 5.44 eV (6.7 along a, 4.7 along b and 4.7 along c). The plasmon is given for light polarised along a, where the crystal conducts best. That polarisation's ε₁ first rises through zero at 6.84 eV, but with an ε₂ of 3.4 that is too damped to count as a plasmon. With such a loss a zero counts only if its width is under a fifth of its energy, and this one's width is 4.70 eV. That polarisation has no plasmon up to 24 eV.", "For light polarised along a, the ε₂ of the transitions between bands is already over 1 at 0.3 eV, the lowest energy that is looked at, so no onset is given.", "At 633 nm, depending on the polarisation, it reflects 72% along a, 66% along b and 72% along c, a contrast of 6 points.", "The absorption of a small sphere of it in water has no strong, clear peak between 0.5 and 5 eV, but rises to 105 μm² per μm³ by 5 eV. The sphere's plasmon needs ε₁ near −3.5 and a small ε₂.", "From 6.85 eV to 7.29 eV, ε₁ is negative for one polarisation and positive for another, and that is the widest of several such stretches. But to count as hyperbolic it has to be larger in size than ε₂ in both, and no such range is 0.05 eV wide. Within that stretch it comes nearest at 7.17 eV, where ε is 0.14 + 3.6i along a, −0.11 + 2.8i along b and 0.02 + 2.7i along c."]}, "run_times": {"this_property": ["r²SCAN single point with independent-particle optics (6 atoms, 1,188 k-points, 594-point k-mesh for the optics, 115 bands, k·p interpolation between the k-points, spin-polarised): 98 s on 16 vCPUs (AMD EPYC)."]}}